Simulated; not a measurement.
{"series": "Competing phases: rutile TiO₂ with n times 1 Al for Ti and 1 Sb for Ti, in the lowest arrangement found, stress-free", "what_changes": "the share", "about": "These values are gathered from the members' own records, and the series may have further members that aren't given here. A pair of members is compared in the methods that have both. The methods disagree on it if two put it in opposite orders, each by more than any stated margin, and it's otherwise too close to tell if one is within that margin. Signs are counted likewise. A percentage is null where the mean size is within the margin. Agreement between methods doesn't show that they're right.", "quantities": [{"quantity": "the anatase phase's energy over the rutile one's, in meV per formula unit", "methods_and_checks": [{"for": ["n = 0"], "about": "DFT in VASP at 0 K, in small ordered cells, from structures that the learned potential PET-MAD proposed. Each functional has its own relaxations, but for HSE06, which is on the r²SCAN+rVV10 structures. Of the checks against measurements that bear on such cells, r²SCAN+rVV10 passed none and missed 1, as the members' records say. Every method here puts undoped anatase, brookite and α-PbO₂-type TiO₂ below rutile, though all three are measured to lie above it."}, {"for": ["n = 1 in 16 formula units, Ti₁₄AlSbO₃₂", "n = 1 in 8 formula units, Ti₆AlSbO₁₆", "n = 2 in 8 formula units, Ti₄Al₂Sb₂O₁₆", "n = 4 in 8 formula units, Al₄Sb₄O₁₆"], "about": "DFT in VASP at 0 K, in small ordered cells, from structures that the learned potential PET-MAD proposed. Each functional has its own relaxations, but for HSE06, which is on the r²SCAN+rVV10 structures. Of the checks against measurements that bear on such cells, r²SCAN+rVV10 passed none and missed 1, as the members' records say. A doped cell is one arrangement in one shape of cell, either of which can decide the sign of a change. Every method here puts undoped anatase, brookite and α-PbO₂-type TiO₂ below rutile, though all three are measured to lie above it."}], "members": [{"member": "n = 0", "r²SCAN+rVV10": -4.3, "PBEsol": -62.8, "LDA": -34.6, "HSE06": -91.3}, {"member": "n = 1 in 16 formula units, Ti₁₄AlSbO₃₂", "r²SCAN+rVV10": 35.7, "PBEsol": -24.8, "LDA": 5.8, "HSE06": -50.9}, {"member": "n = 1 in 8 formula units, Ti₆AlSbO₁₆", "r²SCAN+rVV10": 53.5, "PBEsol": -7.5, "LDA": 22.5, "HSE06": -29.7}, {"member": "n = 2 in 8 formula units, Ti₄Al₂Sb₂O₁₆", "note": "As the cell repeats, its added Al and Sb atoms form an endless network of sites under 4.7 Å apart.", "r²SCAN+rVV10": 143.3, "PBEsol": 81.6, "LDA": 116.9, "HSE06": 61.6}, {"member": "n = 4 in 8 formula units, Al₄Sb₄O₁₆", "note": "As the cell repeats, its added Al and Sb atoms form an endless network of sites under 4.7 Å apart.", "r²SCAN+rVV10": 249.3, "PBEsol": 180.7, "LDA": 227.0, "HSE06": 159.1}], "agreement": {"margin": 1.5, "all methods": {"on_each_member's_sign": {"agree": 3, "disagree": 2}, "on_each_pair's_order": {"agree": 10, "disagree": 0}}, "PBEsol against r²SCAN+rVV10": {"on_each_member's_sign": {"agree": 3, "disagree": 2}, "on_each_pair's_order": {"agree": 10, "disagree": 0}, "mean_difference": -62.1, "mean_absolute_difference_as_percent_of_the_mean_size": 63.8, "mean_absolute_difference_in_changes_between_members_as_percent_of_their_mean_size": 3.5}, "LDA against r²SCAN+rVV10": {"on_each_member's_sign": {"agree": 5, "disagree": 0}, "on_each_pair's_order": {"agree": 10, "disagree": 0}, "mean_difference": -28.0, "mean_absolute_difference_as_percent_of_the_mean_size": 28.8, "mean_absolute_difference_in_changes_between_members_as_percent_of_their_mean_size": 3.5}, "HSE06 against r²SCAN+rVV10": {"on_each_member's_sign": {"agree": 3, "disagree": 2}, "on_each_pair's_order": {"agree": 10, "disagree": 0}, "mean_difference": -85.7, "mean_absolute_difference_as_percent_of_the_mean_size": 88.2, "mean_absolute_difference_in_changes_between_members_as_percent_of_their_mean_size": 3.4}}}, {"quantity": "the brookite phase's energy over the rutile one's, in meV per formula unit", "methods_and_checks": [{"for": ["n = 0"], "about": "DFT in VASP at 0 K, in small ordered cells, from structures that the learned potential PET-MAD proposed. Each functional has its own relaxations, but for HSE06, which is on the r²SCAN+rVV10 structures. Of the checks against measurements that bear on such cells, r²SCAN+rVV10 passed none and missed 1, as the members' records say. Every method here puts undoped anatase, brookite and α-PbO₂-type TiO₂ below rutile, though all three are measured to lie above it."}, {"for": ["n = 1 in 16 formula units, Ti₁₄AlSbO₃₂", "n = 1 in 8 formula units, Ti₆AlSbO₁₆", "n = 2 in 8 formula units, Ti₄Al₂Sb₂O₁₆", "n = 4 in 8 formula units, Al₄Sb₄O₁₆"], "about": "DFT in VASP at 0 K, in small ordered cells, from structures that the learned potential PET-MAD proposed. Each functional has its own relaxations, but for HSE06, which is on the r²SCAN+rVV10 structures. Of the checks against measurements that bear on such cells, r²SCAN+rVV10 passed none and missed 1, as the members' records say. A doped cell is one arrangement in one shape of cell, either of which can decide the sign of a change. Every method here puts undoped anatase, brookite and α-PbO₂-type TiO₂ below rutile, though all three are measured to lie above it."}], "members": [{"member": "n = 0", "r²SCAN+rVV10": -15.7, "PBEsol": -41.3, "LDA": -31.4, "HSE06": -40.8}, {"member": "n = 1 in 16 formula units, Ti₁₄AlSbO₃₂", "r²SCAN+rVV10": 10.0, "PBEsol": -16.2, "LDA": -5.3, "HSE06": -14.0}, {"member": "n = 1 in 8 formula units, Ti₆AlSbO₁₆", "r²SCAN+rVV10": 30.2, "PBEsol": 5.3, "LDA": 16.6, "HSE06": 7.6}, {"member": "n = 2 in 8 formula units, Ti₄Al₂Sb₂O₁₆", "note": "As the cell repeats, its added Al and Sb atoms form an endless network of sites under 4.7 Å apart.", "r²SCAN+rVV10": 93.8, "PBEsol": 69.3, "LDA": 81.5, "HSE06": 69.8}, {"member": "n = 4 in 8 formula units, Al₄Sb₄O₁₆", "note": "As the cell repeats, its added Al and Sb atoms form an endless network of sites under 4.7 Å apart.", "r²SCAN+rVV10": 144.7, "PBEsol": 119.4, "LDA": 136.2, "HSE06": 115.5}], "agreement": {"margin": 1.5, "all methods": {"on_each_member's_sign": {"agree": 4, "disagree": 1}, "on_each_pair's_order": {"agree": 10, "disagree": 0}}, "PBEsol against r²SCAN+rVV10": {"on_each_member's_sign": {"agree": 4, "disagree": 1}, "on_each_pair's_order": {"agree": 10, "disagree": 0}, "mean_difference": -25.3, "mean_absolute_difference_as_percent_of_the_mean_size": 43.0, "mean_absolute_difference_in_changes_between_members_as_percent_of_their_mean_size": 1.0}, "LDA against r²SCAN+rVV10": {"on_each_member's_sign": {"agree": 4, "disagree": 1}, "on_each_pair's_order": {"agree": 10, "disagree": 0}, "mean_difference": -13.1, "mean_absolute_difference_as_percent_of_the_mean_size": 22.2, "mean_absolute_difference_in_changes_between_members_as_percent_of_their_mean_size": 4.3}, "HSE06 against r²SCAN+rVV10": {"on_each_member's_sign": {"agree": 4, "disagree": 1}, "on_each_pair's_order": {"agree": 10, "disagree": 0}, "mean_difference": -25.0, "mean_absolute_difference_as_percent_of_the_mean_size": 42.4, "mean_absolute_difference_in_changes_between_members_as_percent_of_their_mean_size": 3.5}}}, {"quantity": "the α-PbO₂-type phase's energy over the rutile one's, in meV per formula unit", "methods_and_checks": [{"for": ["n = 0"], "about": "DFT in VASP at 0 K, in small ordered cells, from structures that the learned potential PET-MAD proposed. Each functional has its own relaxations, but for HSE06, which is on the r²SCAN+rVV10 structures. Of the checks against measurements that bear on such cells, r²SCAN+rVV10 passed none and missed 1, as the members' records say. Every method here puts undoped anatase, brookite and α-PbO₂-type TiO₂ below rutile, though all three are measured to lie above it."}, {"for": ["n = 1 in 16 formula units, Ti₁₄AlSbO₃₂", "n = 1 in 8 formula units, Ti₆AlSbO₁₆", "n = 2 in 8 formula units, Ti₄Al₂Sb₂O₁₆", "n = 4 in 8 formula units, Al₄Sb₄O₁₆"], "about": "DFT in VASP at 0 K, in small ordered cells, from structures that the learned potential PET-MAD proposed. Each functional has its own relaxations, but for HSE06, which is on the r²SCAN+rVV10 structures. Of the checks against measurements that bear on such cells, r²SCAN+rVV10 passed none and missed 1, as the members' records say. A doped cell is one arrangement in one shape of cell, either of which can decide the sign of a change. Every method here puts undoped anatase, brookite and α-PbO₂-type TiO₂ below rutile, though all three are measured to lie above it."}], "members": [{"member": "n = 0", "r²SCAN+rVV10": -26.6, "PBEsol": -22.4, "LDA": -28.5, "HSE06": -6.2}, {"member": "n = 1 in 16 formula units, Ti₁₄AlSbO₃₂", "r²SCAN+rVV10": -8.5, "PBEsol": -6.3, "LDA": -12.2, "HSE06": 11.3}, {"member": "n = 1 in 8 formula units, Ti₆AlSbO₁₆", "r²SCAN+rVV10": -5.2, "PBEsol": -3.2, "LDA": -12.7, "HSE06": 15.8}, {"member": "n = 2 in 8 formula units, Ti₄Al₂Sb₂O₁₆", "note": "As the cell repeats, its added Al and Sb atoms form an endless network of sites under 4.7 Å apart.", "r²SCAN+rVV10": 36.1, "PBEsol": 37.8, "LDA": 29.5, "HSE06": 57.2}, {"member": "n = 4 in 8 formula units, Al₄Sb₄O₁₆", "note": "As the cell repeats, its added Al and Sb atoms form an endless network of sites under 4.7 Å apart.", "r²SCAN+rVV10": 11.6, "PBEsol": 13.1, "LDA": 1.5, "HSE06": 28.5}], "agreement": {"margin": 1.5, "all methods": {"on_each_member's_sign": {"agree": 2, "disagree": 2, "too_close_to_tell": 1}, "on_each_pair's_order": {"agree": 9, "disagree": 0, "too_close_to_tell": 1}}, "PBEsol against r²SCAN+rVV10": {"on_each_member's_sign": {"agree": 5, "disagree": 0}, "on_each_pair's_order": {"agree": 10, "disagree": 0}, "mean_difference": 2.32, "mean_absolute_difference_as_percent_of_the_mean_size": 13.2, "mean_absolute_difference_in_changes_between_members_as_percent_of_their_mean_size": 4.1}, "LDA against r²SCAN+rVV10": {"on_each_member's_sign": {"agree": 4, "disagree": 0, "too_close_to_tell": 1}, "on_each_pair's_order": {"agree": 9, "disagree": 0, "too_close_to_tell": 1}, "mean_difference": -5.96, "mean_absolute_difference_as_percent_of_the_mean_size": 33.9, "mean_absolute_difference_in_changes_between_members_as_percent_of_their_mean_size": 13.9}, "HSE06 against r²SCAN+rVV10": {"on_each_member's_sign": {"agree": 3, "disagree": 2}, "on_each_pair's_order": {"agree": 10, "disagree": 0}, "mean_difference": 19.8, "mean_absolute_difference_as_percent_of_the_mean_size": 112.7, "mean_absolute_difference_in_changes_between_members_as_percent_of_their_mean_size": 6.6}}}]}